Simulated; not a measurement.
{"formula": "BaAl2Ge2O8", "space_group": "C2/c", "property": "point defect", "of": {"defect": "Sb on Ge's site", "site": ["Ge", "8f", 0.0769, 0.3677, 0.5228]}, "method": {"name": "HSE06 supercell at one k-point, with the atoms held where r²SCAN left them after a search in PBEsol, and corrected for its size", "program": "VASP 6.6.1, with our DFT code for the band gap and the permittivities, and pydefect 0.10.1 for the correction", "known_error": "Twenty donors' levels were 0.13 eV from measured ones on average, but the eight deeper than 0.1 eV were 0.3 off and the worst 1.2."}, "notes": ["Charges from +1 to −1 were calculated, in a supercell of 104 atoms whose images lie 12.1 Å apart. There, at one mean-value k-point, away from Γ, VASP relaxed nine defect structures with PBEsol, and then, with r²SCAN, the best at each charge that the defect held. A relaxation stops, often at its first step in the second functional, once it is predicted to gain under 4 meV more in the first or 8 meV in the second, and that gain is counted. One that runs out of steps may have up to 50 meV left. The size correction (after Kumagai and Oba) uses a static permittivity of 6.1 to 9.1 by axis. Of two sites it is on the one that is lowest at a charge of +1, by 0.38 eV in PBEsol. Its other charges were started only there, and on another site its levels may differ.", "Only the nearest neighbours are listed, so longer bonds may be left out.", "The remaining notes are on the crystal's structure and ground state.", "A real form can lie above another if it is made at high pressure or temperature. DFT can also misrank two forms, as r²SCAN puts rutile above anatase, and hcp Co above bcc.", "The gap in r²SCAN is typically 20 to 30% too narrow, by our tests."], "caution": "Some of these results are doubtful; see the notes after them.", "structure": {"cell": {"a": 13.64, "b": 13.405, "c": 8.829, "beta": 100.95}, "sites": [["Ba", "8f", 0.1843, 0.2497, 0.2112], ["Al", "8f", 0.0769, 0.1308, 0.5255], ["Al", "8f", 0.1367, 0.4305, 0.8914], ["Ge", "8f", 0.0769, 0.3677, 0.5228], ["Ge", "8f", 0.1389, 0.0693, 0.8946], ["O", "8f", 0.0518, 0.3742, 0.9916], ["O", "8f", 0.0524, 0.1238, 0.9919], ["O", "8f", 0.1053, 0.2489, 0.4606], ["O", "8f", 0.1226, 0.4408, 0.3889], ["O", "8f", 0.1267, 0.059, 0.3921], ["O", "8f", 0.142, 0.1192, 0.7142], ["O", "8f", 0.1425, 0.3809, 0.7107], ["O", "8f", 0.249, 0.3826, 0.9987]], "relaxed_in": "r²SCAN", "starting_structure": "a measured one from the Crystallography Open Database"}, "values": {"host_band_gap_eV": 5.93, "stable_charges": [1, 0, -1], "transition_levels": [{"charges": "+1/0", "above_valence_band_eV": 3.8, "below_conduction_band_eV": 2.12}, {"charges": "0/-1", "above_valence_band_eV": 4.18, "below_conduction_band_eV": 1.74}]}, "ground_state": {"method": "r²SCAN", "program": "our DFT code", "energy_above_hull_meV_per_atom": 8, "magnetic_order": "none"}, "notes_on_the_results": {"notes": ["VASP then ran HSE06 on three of the defect's structures and on the perfect cell, with the atoms held. Those are the states that were stable in r²SCAN or might become so, and the hybrid hasn't tested any other charge. The valence-band top is the perfect cell's highest level, moved by r²SCAN's step from its k-point to the true top, and the gap of 5.9 eV is HSE06's by our DFT code.", "As the Fermi level rises through the gap, the defect's charge goes from +1 to 0, then −1. (+1/0) lies 3.80 eV above the valence-band top and 2.12 eV below the conduction-band bottom. (0/−1) lies 4.18 eV above the valence-band top and 1.74 eV below the conduction-band bottom.", "Counting from the valence-band top, the study from r²SCAN's energies, in the same gap, has (+1/0) at 3.73 eV; (0/−1) at 4.12 eV.", "At a charge of +1, it has 5 O at 1.88 to 2.26 Å, where Ge had 4 O at 1.74 Å, and lies 0.3 Å off the site, and one O atom has moved 0.9 Å towards the defect's site. At a charge of 0, with one unpaired electron and 93% of the atoms' spin on one Sb and three O, it has 4 O at 1.93 to 2.01 Å, where Ge had 4 O at 1.74 Å, and lies 0.3 Å off the site. At a charge of −1, it has 4 O at 1.99 to 2.18 Å, where Ge had 4 O at 1.74 Å, and lies 0.4 Å off the site.", "HSE06 often makes so wide a gap too narrow, by a few tenths of an eV or, in the widest, by over 2 eV, so levels may lie further from one edge or both than is given, and one just inside the true gap may be missed.", "The remaining notes are on the crystal's structure and ground state.", "The crystal lies 8 meV per atom above another structure of this formula, one built by analogy with a form of BaAl₂Si₂O₈, in space group P2_1/c."]}, "run_times": {"this_property": ["Our DFT code, r²SCAN single point (52 atoms, 12 k-points): 11 s on 16 vCPUs (AMD EPYC).", "Our DFT code, HSE06 single point (52 atoms, 8 k-points): 2.9 min on 32 vCPUs (AMD EPYC).", "Our DFT code, r²SCAN single point with band energies (52 atoms, 30 k-points, bands at 4 k-points): 19 s on 16 vCPUs (AMD EPYC).", "Our DFT code, r²SCAN DFPT Γ-point phonons, permittivity and Born charges with their ground state (52 atoms, 12 k-points, further k-points of its own for the field's response): 3.9 min on 16 vCPUs (AMD EPYC).", "pydefect, finite-size charge corrections, 10 runs: 2 to 3 s each on 4 vCPUs, summing to 22 s.", "Its runs, timed or not, include those on the perfect crystal, and the semilocal search for the defect's structures."]}}